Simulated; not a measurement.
{"series": "A metal's adatom takes a ligand from the terrace and desorbs (the metal and its face: Nb on Nb(110); the element that it takes: F; its other ligands, which are O atoms: 0; the atoms of that element on the cell's terrace: 1)", "what_changes": "the atoms of that element that it already has", "about": "These values are gathered from the members' own records, and the series may have further members that aren't given here. A pair of members is compared in the methods that have both. The methods disagree on it if two put it in opposite orders, each by more than any stated margin, and it's otherwise too close to tell if one is within that margin. Signs are counted likewise. A percentage is null where the mean size is within the margin. Agreement between methods doesn't show that they're right.", "quantities": [{"quantity": "the barrier to the ligand's uptake, from the lowest earlier minimum, in eV", "methods_and_checks": ["Plane-wave PAW DFT on slabs in the DFT code, with no zero-point terms. A learned potential proposed the structures, r²SCAN+rVV10 converged them, and any other method is a single point on those. This sort of step hasn't been checked against measurements. In a related check of 14 measured bonds of H, O, Cl and I atoms to metals, r²SCAN+rVV10 overbound by a mean 12% (28% in the four with a halogen), where RPBE erred by 5%. RPBE has no dispersion term, so can put a state that dispersion binds, as it does a large adsorbed molecule, far too high. The methods' agreement is therefore also counted without it. Each member's path starts from just one arrangement. So a difference of several tenths of an eV, or as much as a barrier itself, may only reflect the side from which the ligand comes, or a missed path."], "members": [{"member": "0", "note": "Its own record lists a doubt. The barrier counts from before a move of 3.3 Å to the path's start, whose own saddle wasn't located. Its path ends 0.18 eV above the lowest adsorbed product found. ", "r²SCAN+rVV10": 0.52, "rev-vdW-DF2": 0.48, "RPBE": 0.51}, {"member": "1", "note": "Its own record lists a doubt. The barrier counts from before a move of 3.9 Å to the path's start, whose own saddle wasn't located. ", "r²SCAN+rVV10": 0.49, "rev-vdW-DF2": 0.41, "RPBE": 0.39}, {"member": "2", "note": "Its own record lists a doubt. It counts from a form of the surface 0.11 eV below the prepared one. The barrier counts from before a move of 2.2 Å to the path's start, whose own saddle wasn't located. ", "r²SCAN+rVV10": 0.86, "rev-vdW-DF2": 0.72, "RPBE": 0.7}, {"member": "3", "note": "Its own record lists a doubt. The barrier's saddle is that of the approach across the terrace, with the new bond's atoms still 4.0 Å apart. The new bond forms over another saddle than the barrier's, which r²SCAN+rVV10 puts at +0.41 eV from the surface before the step.", "r²SCAN+rVV10": 0.46, "rev-vdW-DF2": 0.31, "RPBE": 0.29}, {"member": "4", "note": "The barrier counts from before a move of 5.2 Å to the path's start, whose own saddle wasn't located. ", "r²SCAN+rVV10": 0.72, "rev-vdW-DF2": 0.73, "RPBE": 0.88}], "agreement": {"margin": 0.03, "all methods but RPBE": {"on_each_member's_sign": {"agree": 5, "disagree": 0}, "on_each_pair's_order": {"agree": 7, "disagree": 0, "too_close_to_tell": 3}}, "all methods": {"on_each_member's_sign": {"agree": 5, "disagree": 0}, "on_each_pair's_order": {"agree": 7, "disagree": 1, "too_close_to_tell": 2}}, "rev-vdW-DF2 against r²SCAN+rVV10": {"on_each_member's_sign": {"agree": 5, "disagree": 0}, "on_each_pair's_order": {"agree": 7, "disagree": 0, "too_close_to_tell": 3}, "mean_difference": -0.08, "mean_absolute_difference_as_percent_of_the_mean_size": 13.8, "mean_absolute_difference_in_changes_between_members_as_percent_of_their_mean_size": 40.8}, "RPBE against r²SCAN+rVV10": {"on_each_member's_sign": {"agree": 5, "disagree": 0}, "on_each_pair's_order": {"agree": 7, "disagree": 1, "too_close_to_tell": 2}, "mean_difference": -0.056, "mean_absolute_difference_as_percent_of_the_mean_size": 19.7, "mean_absolute_difference_in_changes_between_members_as_percent_of_their_mean_size": 78.6}}}, {"quantity": "the reaction energy of the ligand's uptake, to the lowest adsorbed product found, in eV", "methods_and_checks": ["Plane-wave PAW DFT on slabs in the DFT code, with no zero-point terms. A learned potential proposed the structures, r²SCAN+rVV10 converged them, and any other method is a single point on those. This sort of step hasn't been checked against measurements. In a related check of 14 measured bonds of H, O, Cl and I atoms to metals, r²SCAN+rVV10 overbound by a mean 12% (28% in the four with a halogen), where RPBE erred by 5%. RPBE has no dispersion term, so can put a state that dispersion binds, as it does a large adsorbed molecule, far too high. The methods' agreement is therefore also counted without it."], "members": [{"member": "0", "note": "Its own record lists a doubt.", "r²SCAN+rVV10": 0.3, "rev-vdW-DF2": 0.14, "RPBE": 0.05}, {"member": "1", "note": "Its own record lists a doubt.", "r²SCAN+rVV10": -0.25, "rev-vdW-DF2": -0.41, "RPBE": -0.48}, {"member": "2", "note": "Its own record lists a doubt. It counts from a form of the surface 0.11 eV below the prepared one.", "r²SCAN+rVV10": 0.74, "rev-vdW-DF2": 0.59, "RPBE": 0.51}, {"member": "3", "note": "Its own record lists a doubt.", "r²SCAN+rVV10": 0.09, "rev-vdW-DF2": -0.11, "RPBE": -0.17}, {"member": "4", "r²SCAN+rVV10": 0.71, "rev-vdW-DF2": 0.73, "RPBE": 0.9}], "agreement": {"margin": 0.03, "all methods but RPBE": {"on_each_member's_sign": {"agree": 4, "disagree": 1}, "on_each_pair's_order": {"agree": 9, "disagree": 0, "too_close_to_tell": 1}}, "all methods": {"on_each_member's_sign": {"agree": 4, "disagree": 1}, "on_each_pair's_order": {"agree": 9, "disagree": 0, "too_close_to_tell": 1}}, "rev-vdW-DF2 against r²SCAN+rVV10": {"on_each_member's_sign": {"agree": 4, "disagree": 1}, "on_each_pair's_order": {"agree": 9, "disagree": 0, "too_close_to_tell": 1}, "mean_difference": -0.13, "mean_absolute_difference_as_percent_of_the_mean_size": 33.0, "mean_absolute_difference_in_changes_between_members_as_percent_of_their_mean_size": 17.3}, "RPBE against r²SCAN+rVV10": {"on_each_member's_sign": {"agree": 4, "disagree": 1}, "on_each_pair's_order": {"agree": 9, "disagree": 0, "too_close_to_tell": 1}, "mean_difference": -0.156, "mean_absolute_difference_as_percent_of_the_mean_size": 55.5, "mean_absolute_difference_in_changes_between_members_as_percent_of_their_mean_size": 35.4}}}, {"quantity": "the desorption energy of the lowest adsorbed product found, in eV", "methods_and_checks": ["Plane-wave PAW DFT on slabs in the DFT code, with no zero-point terms. A learned potential proposed the structures, r²SCAN+rVV10 converged them, and any other method is a single point on those. This sort of step hasn't been checked against measurements. In a related check of 14 measured bonds of H, O, Cl and I atoms to metals, r²SCAN+rVV10 overbound by a mean 12% (28% in the four with a halogen), where RPBE erred by 5%. RPBE has no dispersion term, so can put a state that dispersion binds, as it does a large adsorbed molecule, far too high. The methods' agreement is therefore also counted without it."], "members": [{"member": "0", "note": "Its own record lists a doubt.", "r²SCAN+rVV10": 5.07, "rev-vdW-DF2": 5.33, "RPBE": 4.36}, {"member": "1", "note": "Its own record lists a doubt.", "r²SCAN+rVV10": 4.6, "rev-vdW-DF2": 4.59, "RPBE": 3.54}, {"member": "2", "note": "Its own record lists a doubt.", "r²SCAN+rVV10": 3.94, "rev-vdW-DF2": 3.7, "RPBE": 2.51}, {"member": "3", "note": "Its own record lists a doubt.", "r²SCAN+rVV10": 3.81, "rev-vdW-DF2": 3.43, "RPBE": 2.12}, {"member": "4", "r²SCAN+rVV10": 3.4, "rev-vdW-DF2": 2.65}]}, {"quantity": "the reaction energy, to the product in the gas, in eV", "methods_and_checks": ["Plane-wave PAW DFT on slabs in the DFT code, with no zero-point terms. A learned potential proposed the structures, r²SCAN+rVV10 converged them, and any other method is a single point on those. This sort of step hasn't been checked against measurements. In a related check of 14 measured bonds of H, O, Cl and I atoms to metals, r²SCAN+rVV10 overbound by a mean 12% (28% in the four with a halogen), where RPBE erred by 5%. RPBE has no dispersion term, so can put a state that dispersion binds, as it does a large adsorbed molecule, far too high. The methods' agreement is therefore also counted without it."], "members": [{"member": "0", "note": "Its own record lists a doubt.", "r²SCAN+rVV10": 5.36, "rev-vdW-DF2": 5.47, "RPBE": 4.41}, {"member": "1", "note": "Its own record lists a doubt.", "r²SCAN+rVV10": 4.35, "rev-vdW-DF2": 4.18, "RPBE": 3.06}, {"member": "2", "note": "Its own record lists a doubt. It counts from a form of the surface 0.11 eV below the prepared one.", "r²SCAN+rVV10": 4.68, "rev-vdW-DF2": 4.29, "RPBE": 3.02}, {"member": "3", "note": "Its own record lists a doubt.", "r²SCAN+rVV10": 3.91, "rev-vdW-DF2": 3.32, "RPBE": 1.95}, {"member": "4", "r²SCAN+rVV10": 4.11, "rev-vdW-DF2": 3.38, "RPBE": 1.96}], "agreement": {"margin": 0.03, "all methods but RPBE": {"on_each_member's_sign": {"agree": 5, "disagree": 0}, "on_each_pair's_order": {"agree": 10, "disagree": 0}}, "all methods": {"on_each_member's_sign": {"agree": 5, "disagree": 0}, "on_each_pair's_order": {"agree": 8, "disagree": 1, "too_close_to_tell": 1}}, "rev-vdW-DF2 against r²SCAN+rVV10": {"on_each_member's_sign": {"agree": 5, "disagree": 0}, "on_each_pair's_order": {"agree": 10, "disagree": 0}, "mean_difference": -0.354, "mean_absolute_difference_as_percent_of_the_mean_size": 8.9, "mean_absolute_difference_in_changes_between_members_as_percent_of_their_mean_size": 60.5}, "RPBE against r²SCAN+rVV10": {"on_each_member's_sign": {"agree": 5, "disagree": 0}, "on_each_pair's_order": {"agree": 8, "disagree": 1, "too_close_to_tell": 1}, "mean_difference": -1.6, "mean_absolute_difference_as_percent_of_the_mean_size": 35.7, "mean_absolute_difference_in_changes_between_members_as_percent_of_their_mean_size": 88.5}}}]}